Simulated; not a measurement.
{"formula": "Ag2CuAsO4", "space_group": "P1", "property": "surface energy and band edges", "of": {"face": "(0 1 0)", "terminations": ["AgO, with O at 1.20 Å beneath it as cut", "Ag, with CuO at 0.67 Å beneath it as cut"]}, "method": {"name": "r²SCAN on a slab, with HSE06 for the band edges that are marked so", "program": "dft", "known_error": "We haven't tested such a face's values against measurement."}, "notes": ["The surface stress is rough: in our test on one face of a metal, it went from 0.8 to 1.9 N/m with the mesh and the thickness.", "The slab's two sides differ, so its energy and stress are their means, and any pair of numbers is in the order of the terminations.", "The slab is bare and stoichiometric. A learned potential (PET-OMat) chose its cut and starting positions, from which r²SCAN relaxed it, with its middle held. A reconstruction may have been missed.", "The remaining notes are on the crystal's structure and ground state.", "r²SCAN binds monovalent Cu in oxides too weakly against divalent Cu and the metal, by about 0.1 eV for each Cu atom in our test against measurement. So it makes Cu₂O unstable against CuO and Cu, though the real one is stable.", "r²SCAN puts Cu's and Ag's filled d levels too high, so such a compound's gap is typically 0.8 to 1.5 eV too narrow, and can close."], "caution": "Some of these results are doubtful; see the notes after them.", "values": {"mean_surface_energy_J_per_m2": 0.61, "ionisation_energy_eV": null, "electron_affinity_eV": null, "mean_tensile_surface_stress_averaged_over_directions_N_per_m": -0.8, "outer_atoms_move_out_from_slab_middle_A": [{"O": -0.03, "Ag": -0.39}, {"Ag": -0.45}]}, "structure": {"cell": {"a": 4.998, "b": 5.058, "c": 5.294, "alpha": 63.7, "beta": 64.95, "gamma": 85.22}, "sites": [["Ag", "1a", 0, 0, 0], ["Ag", "1a", 0.1661, 0.7502, 0.5344], ["Cu", "1a", 0.3814, 0.6061, 0.9755], ["As", "1a", 0.7407, 0.3126, 0.4837], ["O", "1a", 0.0924, 0.2628, 0.2618], ["O", "1a", 0.5272, 0.9908, 0.6308], ["O", "1a", 0.6147, 0.5976, 0.2576], ["O", "1a", 0.753, 0.3794, 0.7667]], "relaxed_in": "r²SCAN", "starting_structure": "a calculated one from the Alexandria database", "slab": {"atoms": 80, "thickness_A": 22.5, "surface_cell": {"a": 5.29, "b": 9.12, "gamma": 96.7}}}, "ground_state": {"method": "r²SCAN", "program": "dft", "energy_above_hull_meV_per_atom": 71, "magnetic_order": "none"}, "notes_on_the_results": {"notes": ["Once relaxed, the slab seems to have an electric field inside, which tilts its levels from one face to the other. So its levels are unreliable, and aren't given as values.", "Relaxing doubles the face's cell.", "It moves O atoms by up to 1.7 Å, so the values are of a face that has rearranged, and may no longer end as it was cut.", "The slab has no gap, because its faces have states of their own or charge passes between them. Moments or a larger reconstruction could open a gap and lower the energy.", "The cut breaks 12.5 Ag–O (2.38 to 2.59 Å) and 4.2 Cu–O (1.90 Å) bonds per nm², besides 8.3 Ag–Ag (2.99 to 3.04 Å) and 4.2 Ag–Cu (2.65 Å) contacts, for the two new faces together.", "Another cut of this face gives 0.51 J/m², as the mean of its two sides."]}, "run_times": {"this_property": ["The learned potential PET-OMat, first guess at the structure, which DFT may not use (8 atoms): 10 s on 4 vCPUs (Intel Xeon).", "The learned potential PET-OMat, screening and relaxations of candidate slabs, 3 runs (at most 128 atoms): from 89 s (1 face) to 8.6 min (12 faces) on 16 vCPUs (Intel Xeon), summing to 12 min.", "r²SCAN single point, 3 runs: from 60 s (16 atoms, 195 k-points) to 3.1 min (48 atoms, 25 k-points, cell with vacuum) on 4 vCPUs, summing to 7.0 min.", "r²SCAN single point (48 atoms, 72 k-points, cell with vacuum): 7 s on one H100 GPU.", "r²SCAN single point, 23 runs: from 16 s (16 atoms, 192 k-points) to 6.0 min (48 atoms, 70 k-points, cell with vacuum) on 16 vCPUs, summing to 65 min.", "r²SCAN single point, 3 runs: from 27 s (8 atoms, 325 k-points) to 2.9 min (16 atoms, 900 k-points) on 4 vCPUs (Intel Xeon), summing to 3.9 min.", "r²SCAN single point (64 atoms, 36 k-points, cell with vacuum): 8 s on one H100 GPU.", "r²SCAN single point (48 atoms, 20 k-points, cell with vacuum): 44 s on 16 vCPUs (AMD EPYC).", "r²SCAN relaxation in a fixed cell, 2 runs (cell with vacuum): 6 s (48 atoms, 12 k-points, 7 steps) and 9 s (64 atoms, 8 k-points, 12 steps) on one H100 GPU.", "r²SCAN relaxation in a fixed cell (64 atoms, 18 k-points, cell with vacuum, 6 steps): 4.7 min on 16 vCPUs (AMD EPYC).", "r²SCAN relaxation in a fixed cell, 9 runs (cell with vacuum): from 55 s (48 atoms, 15 k-points, 6 steps) to 7.4 min (96 atoms, 18 k-points, 9 steps) on 16 vCPUs (AMD EPYC), summing to 27 min.", "r²SCAN single point with band energies, 3 runs (cell with vacuum): from 6.6 min (96 atoms, 36 k-points, bands at 17 k-points) to 7.7 min (80 atoms, 64 k-points, bands at 20 k-points) on 16 vCPUs (AMD EPYC), summing to 22 min.", "r²SCAN single point with band energies, 2 runs (8 atoms, bands at 1 k-point): 9 s (150 k-points) and 21 s (180 k-points) on 4 vCPUs (AMD EPYC).", "HSE06 single point with band energies (8 atoms, 150 k-points, bands at 2 k-points): 25 s on 16 vCPUs (AMD EPYC).", "HSE06 single point, 4 runs (cell with vacuum): from 2.5 min (48 atoms, 9 k-points) to 15 min (64 atoms, 8 k-points) on 16 vCPUs (AMD EPYC), summing to 26 min.", "Together these used 43 vCPU-hours and 30 s of an H100.", "These runs were for 5 cuts of its faces together."]}}